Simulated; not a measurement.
{"formula": "CaGeO3", "space_group": "I4_1/a", "property": "lattice thermal conductivity", "of": {"temperature_K": 600}, "method": {"name": "the phonons' Boltzmann equation with three-phonon, four-phonon and isotope scattering, and wave-like tunnelling between branches, on forces from r²SCAN", "program": "The DFT code, phono3py 4.13 and FourPhonon 1.3, with our own scripts for the force constants", "known_error": "In our test of r²SCAN near 300 K on 44 crystals that are bonded in three dimensions, it lay typically 13% above single crystals' measured values and 50% above polycrystals', and one in ten was off by a factor of 2."}, "notes": ["The conductivity is a mean over directions, for the perfect lattice as it is at 0 K, whether or not that survives to this temperature.", "The force constants were fitted to the forces in 36 randomly displaced supercells, with Born charges found by perturbation theory with r²SCAN.", "The strongest bonds set the cubic forces' share, which says little of a loosely held atom.", "The carriers' medians are weighted by the heat that each mode carries, and that of the free path needn't be the product of the other two. These medians follow whichever modes still carry the heat, so more scattering can raise them.", "Branches are counted from the lowest at each wavevector.", "The phonons' mesh has 90 wavevectors, and a listed mode's share of the heat is that of all its equivalent wavevectors together. The modes nearest Γ also stand for the longer waves that the mesh misses, so their shares, and those of the lowest frequencies, depend on the mesh.", "Tunnelling between branches is in the conductivity, and is left out of the shares of the heat and of the medians.", "An element's sites are numbered in the order in which the structure lists them.", "Wavevectors q are in the reciprocal axes of the conventional cell.", "The remaining notes are on the crystal's structure and ground state.", "The measured crystal that matches it was made under high pressure, and may be only metastable at normal pressure.", "The gap in r²SCAN is typically 20 to 30% too narrow, by our tests."], "structure": {"origin_choice": 2, "cell": {"a": 12.519, "c": 12.363}, "sites": [["Ca", "8c", 0, 0, 0], ["Ca", "8e", 0, 0.25, 0.373], ["Ca", "16f", 0.1244, 0.0034, 0.2473], ["Ge", "4a", 0, 0.25, 0.125], ["Ge", "4b", 0, 0.25, 0.625], ["Ge", "8d", 0, 0, 0.5], ["Ge", "16f", 0.1266, 0.0148, 0.7429], ["O", "16f", 0.0305, 0.0666, 0.8292], ["O", "16f", 0.0406, 0.1468, 0.5346], ["O", "16f", 0.0423, 0.4569, 0.3606], ["O", "16f", 0.0677, 0.3332, 0.0331], ["O", "16f", 0.1391, 0.4739, 0.5563], ["O", "16f", 0.1717, 0.0384, 0.0503]], "relaxed_in": "r²SCAN", "starting_structure": "a measured one from the Crystallography Open Database"}, "values": {"conductivity_W_per_m_K": 2.8, "conductivity_by_axis_W_per_m_K": {"a": 2.8, "b": 2.8, "c": 2.8}, "isotopically_pure_conductivity_W_per_m_K": 2.8, "conductivity_in_100_nm_grains_W_per_m_K": 2.4, "conductivity_by_axis_within_one_100_nm_grain_W_per_m_K": {"a": 2.4, "b": 2.4, "c": 2.4}, "frequency_below_which_heat_is_carried_in_100_nm_grains_cm-1": {"50%": 69, "90%": 182}, "percent_of_heat_by_the_lowest_three_branches_in_100_nm_grains": 64, "lattice_thermal_diffusivity_mm2_per_s": 0.89, "isochoric_heat_capacity_MJ_per_m3_K": 3.14, "heat_carriers": {"median_free_path_nm": 22, "median_speed_km_per_s": 3.7, "median_lifetime_ps": 5.1, "percent_of_heat_capacity_that_carries_half_the_heat": 0.31}, "frequency_below_which_heat_is_carried_cm-1": {"50%": 62, "90%": 151}, "percent_of_heat_by_frequency_cm-1": {"0 to 50": 35, "50 to 75": 33, "75 to 100": 15, "100 to 125": 5, "125 to 150": 2, "150 to 175": 2, "175 to 200": 2, "200 to 225": 1, "225 to 250": 1, "over 250": 5}, "percent_of_heat_by_branch": {"1": 24, "2": 28, "3": 19, "4": 9, "5": 2, "6": 1, "7 to 240": 17}, "modes_that_carry_the_most_heat": [{"branch": 3, "at": "q = (1/3, 0, 1/5)", "equivalent_wavevectors": 8, "frequency_cm-1": 71, "speed_km_per_s": 6.5, "lifetime_ps": 4.2, "percent_of_heat": 6.6}, {"branch": 2, "at": "q = (1/3, 0, 0)", "equivalent_wavevectors": 4, "frequency_cm-1": 34, "speed_km_per_s": 4.0, "lifetime_ps": 16, "percent_of_heat": 6.3}, {"branch": 3, "at": "q = (1/3, 0, 0)", "equivalent_wavevectors": 4, "frequency_cm-1": 63, "speed_km_per_s": 6.8, "lifetime_ps": 5.4, "percent_of_heat": 5.9}, {"branch": 2, "at": "q = (1/3, 0, 1/5)", "equivalent_wavevectors": 8, "frequency_cm-1": 43, "speed_km_per_s": 4.1, "lifetime_ps": 9.4, "percent_of_heat": 5.9}, {"branch": 1, "at": "q = (1/3, 0, 1/5)", "equivalent_wavevectors": 8, "frequency_cm-1": 38, "speed_km_per_s": 3.7, "lifetime_ps": 11, "percent_of_heat": 5.5}, {"branch": 1, "at": "q = (1/3, 0, 0)", "equivalent_wavevectors": 4, "frequency_cm-1": 32, "speed_km_per_s": 3.5, "lifetime_ps": 14, "percent_of_heat": 4.0}, {"branch": 3, "at": "q = (0, 0, 1/5)", "equivalent_wavevectors": 2, "frequency_cm-1": 39, "speed_km_per_s": 7.2, "lifetime_ps": 13, "percent_of_heat": 4.0}, {"branch": 2, "at": "q = (1/3, 1/3, 1/5)", "equivalent_wavevectors": 8, "frequency_cm-1": 55, "speed_km_per_s": 3.9, "lifetime_ps": 5.5, "percent_of_heat": 2.7}], "heat_capacity_weighted_anharmonic_linewidth_percent_of_frequency": 3.3, "cubic_forces_at_classical_thermal_displacements_percent_of_harmonic": 22, "four_phonon_percent_of_heat_carrying_phonons_scattering": 9, "tunnelling_percent_of_conductivity": 37}, "ground_state": {"method": "r²SCAN", "program": "dft", "energy_above_hull_meV_per_atom": 0, "magnetic_order": "none"}, "notes_on_the_results": {"notes": ["The conductivity would be 6% higher without four-phonon scattering, and unchanged in the relaxation-time approximation.", "Our own correction for the longest sound waves, which phono3py's mesh samples poorly, gives 12% of the conductivity.", "The grains' walls are taken to scatter every phonon. The conductivity in grains includes 1.0 W/(m K) of tunnelling, which was calculated again with the walls' scattering added to the modes' widths. The values by axis within one grain include tunnelling.", "Tunnelling isn't calculated again for the mean values without four-phonon scattering and with one isotope of each element, but is held at 1.0 W/(m K).", "By the fitted force constants, the lowest optical mode at Γ is 95 cm⁻¹, with 46% of its kinetic energy on Ge (19% on Ge4 and 13% on Ge3), 30% on Ca (12% on Ca2 and 10% on Ca1) and 23% on O; and the lowest mode of the waves that double the cell, at q = (1/2, 0, 1/2), is 62 cm⁻¹, moving the atoms mostly perpendicular to c, with 52% of its kinetic energy on Ge (25% on Ge4 and 17% on Ge3), 28% on O and 20% on Ca (11% on Ca3). A mode can be low because its atoms are heavy, so these shares needn't show which atom is held most loosely.", "A separate calculation of its harmonic spectrum, by frozen waves, found no imaginary mode at its own wavevectors."]}, "run_times": {"this_property": ["Drawing of randomly displaced supercells: 9 s on 4 vCPUs (AMD EPYC).", "r²SCAN single point, 15 runs: from 47 s to 3.3 min (both of those: 400 atoms, 1 k-point) on 16 vCPUs, summing to 26 min.", "r²SCAN single point, 22 runs: from 45 s (240 atoms, 1 k-point) to 4.6 min (240 atoms, 2 k-points) on 4 vCPUs, summing to 48 min.", "r²SCAN single point, 3 runs (400 atoms): from 3 s (1 k-point) to 4 s (2 k-points) on one H100 GPU, summing to 12 s.", "r²SCAN DFPT permittivity and Born charges with their ground state (80 atoms, 16 k-points, further k-points of its own for the field's response): 51 s on 16 vCPUs (AMD EPYC).", "phono3py and FourPhonon, phonon Boltzmann transport with three-phonon scattering and randomly sampled four-phonon processes, after a fit of force constants to given forces (80 atoms, 90 three-phonon q-points): 24 min on 32 vCPUs (AMD EPYC).", "Together these used 23 vCPU-hours and 12 s of an H100."]}}